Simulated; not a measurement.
{"formula": "Ca4In5Sn2", "space_group": "P2/m", "property": "optical response and colour of a metal", "method": {"name": "r²SCAN", "program": "dft", "known_error": "In our tests on 21 metals, its reflectance near 633 nm missed the measured one by 4 percentage points in the median, but by 19 to 28 in copper, TiN and AuAl₂, and in an earlier test by 38 in VN."}, "notes": ["The spectrum is that of independent particles, without local fields or spin–orbit coupling. The free electrons' damping isn't calculated, but taken as 0.1 eV. The transitions between bands are smeared by 0.1 eV, and their lifetimes, which would smooth peaks and dips, are left out.", "A reflectance is a flat surface's at normal incidence, and the colour is that of its mirror reflection in daylight. They and ε are means over polarisations. The film is free-standing and has that mean ε, and the sunlight is AM1.5G. The sphere is far smaller than the wavelength, and a value for a range is a mean over photon energy.", "The lowest plasmon is taken as the first energy at which ε₁ rises through zero with an ε₂ under 2, or under 5 if that zero is sharp. The strongest peak of energy loss can lie far higher. Over 8 eV ε₁ often grazes zero, so the plasmon can be many eV wide, and another zero could have counted. Its energy hasn't been tested against measurement."], "values": {"unscreened_plasma_energy_of_free_electrons_eV": 4.52, "least_unscreened_plasma_energy_over_polarisations_eV": 3.48, "polarisation_of_plasmon_and_onset": "in the direction in which the crystal conducts best", "lowest_plasmon_eV": 11.84, "interband_onset_eV": null, "reflectance_percent": {"450 nm": 62, "550 nm": 66, "633 nm": 68, "650 nm": 69}, "permittivity_at_633_nm": {"ε1": -11, "ε2": 17}, "interband_ε2": {"0.5 eV": 91, "0.75 eV": 44, "1 eV": 37, "1.25 eV": 30, "1.5 eV": 25, "2 eV": 16, "3 eV": 11, "5 eV": 4.7}, "plasmonic_quality_−ε1/ε2_at_633_nm": 0.68, "colour_CIELAB": {"L*": 85, "a*": 0, "b*": 3, "C*": 3}, "sunlight_absorbed_by_an_opaque_piece_percent": 30, "daylight_through_a_10_nm_film_percent": 28, "width_of_hyperbolic_range_eV": 0.0, "absorption_of_a_small_sphere_in_water_um2_per_um3": {"400 to 700 nm": 20, "700 to 1350 nm": 4.0}, "mean_interband_ε2_from_800_to_2500_nm": 41}, "structure": {"cell": {"a": 8.278, "b": 3.496, "c": 10.429, "beta": 94.82}, "sites": [["Ca", "2m", 0.2168, 0, 0.5553], ["Ca", "2m", 0.3283, 0, 0.1102], ["In", "1b", 0, 0.5, 0], ["In", "2n", 0.0496, 0.5, 0.2927], ["In", "2n", 0.3053, 0.5, 0.8375], ["Sn", "2n", 0.4409, 0.5, 0.364]], "relaxed_in": "r²SCAN", "starting_structure": "a calculated one from the Alexandria database"}, "ground_state": {"method": "r²SCAN", "program": "dft", "energy_above_hull_meV_per_atom": 146, "magnetic_order": "none"}, "notes_on_the_results": {"notes": ["The free electrons' plasma energy is 4.52 eV (6.0 along b, 3.7 along a and 3.5 perpendicular to the ab plane). The plasmon is given for light polarised in the direction in which the crystal conducts best. With the transitions between bands, the lowest plasmon lies at 11.84 eV, where that polarisation's ε₁ rises through zero and ε₂, with the free electrons' part, is 0.31.", "For light polarised in the direction in which the crystal conducts best, the ε₂ of the transitions between bands is already over 1 at 0.3 eV, the lowest energy that is looked at, so no onset is given. A clear window, in which it stays under 1 just above the plasmon, is looked for only where the plasmon lies under 5 eV.", "At 633 nm, by axis, ε is −17 + 9.9i along b, −11 + 21i at 35° from a and −5.6 + 19i at 39° from c. Depending on the polarisation, the reflectance runs from 59 to 80%, a contrast of 21 points.", "The absorption of a small sphere of it in water has no strong, clear peak between 0.5 and 5 eV, but rises to 111 μm² per μm³ by 5 eV. The sphere's plasmon needs ε₁ near −3.5 and a small ε₂."]}, "run_times": {"this_property": ["r²SCAN single point with independent-particle optics (11 atoms, 216 k-points, 108-point k-mesh for the optics, 173 bands, k·p interpolation between the k-points): 35 s on 16 vCPUs (AMD EPYC)."]}}